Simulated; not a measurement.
{"formula": "Tl3Y2AcTe6", "space_group": "C2/m", "property": "relaxed structure and formation energy", "method": {"name": "r²SCAN+rVV10", "program": "our DFT code", "known_error": "On compounds with a large volume per atom in our tests, it missed measured formation enthalpies by 0.06 eV per atom and volumes by 1.7% on average."}, "notes": ["A learned potential took the relaxation's first steps, and DFT finished it. No distortion of lower symmetry was looked for, except any that an order of spins or orbitals brings, so the crystal may be unstable against one.", "The values with spin–orbit coupling rest on a further run, with no atom moved. All the others leave it out. In our tests on six compounds, our DFT code and VASP differed by 0.01 eV per atom on average in the coupling's effect on the formation energy.", "The hull is built from a list of measured and predicted phases of these elements, in the same method. Most of those were relaxed by a learned potential and then loosely by DFT, which in a few left the potential's cell as it was.", "In our tests the cohesive energies of 22 transition metals missed by 0.4 eV per atom on average, and a compound carries its elements' errors in proportion.", "Without spin–orbit coupling, which lowers free atoms of Tl, Pb, Bi and Po, the cohesive energy is too high.", "A label such as Tl1 counts that element's sites, in the structure's order.", "The formation energy is relative to hcp Tl, hcp Y (ferromagnetic in r²SCAN+rVV10, unlike the real metal; the moments lower that metal by about 40 meV per Y atom), fcc Ac and trigonal Te.", "Our list of phases has no other structure of this formula, so none was compared.", "Actinium has no stable isotope, so this crystal is radioactive.", "Without spin–orbit coupling, a narrow gap in r²SCAN+rVV10 of a compound of Sb, Te, Hg or Tl can be too wide as well as too narrow.", "With spin–orbit coupling a gap in r²SCAN+rVV10 is usually too narrow, so it needn't be nearer the real one than the gap without."], "structure": {"cell": {"a": 7.872, "b": 13.607, "c": 8.474, "beta": 108.01}, "sites": [["Tl", "2a", 0, 0, 0], ["Tl", "4g", 0, 0.3395, 0], ["Y", "4h", 0, 0.1675, 0.5], ["Ac", "2d", 0, 0.5, 0.5], ["Te", "4i", 0.2196, 0, 0.717], ["Te", "8j", 0.2507, 0.3238, 0.723]], "relaxed_in": "r²SCAN+rVV10", "before_relaxation": {"source": "a calculated one from the Alexandria database", "space_group": "C2/m", "cell": {"a": 7.936, "b": 13.725, "c": 8.587, "beta": 107.95}, "sites": [["Tl", "2a", 0, 0, 0], ["Tl", "4g", 0, 0.3382, 0], ["Y", "4h", 0, 0.1672, 0.5], ["Ac", "2d", 0, 0.5, 0.5], ["Te", "4i", 0.2197, 0, 0.7151], ["Te", "8j", 0.2493, 0.3241, 0.7196]]}}, "values": {"formation_energy_eV_per_atom": -1.262, "energy_above_hull_meV_per_atom": 18, "cohesive_energy_eV_per_atom": 4.15, "band_gap_eV": 1.01, "gap_is_direct": false, "least_direct_gap_eV": 1.66, "density_g_per_cm3": 6.86, "volume_Å3_per_atom": 35.97, "magnetic_order": "none", "formation_energy_with_spin_orbit_eV_per_atom": -1.223, "band_gap_with_spin_orbit_eV": 0.91, "least_direct_gap_with_spin_orbit_eV": 1.44, "dimensions_of_bonding": 3, "is_polar": false, "nearest_neighbours_Å": {"Y–Te": 3.1, "Ac–Te": 3.28, "Tl–Te": 3.36}, "neighbours": {"Tl1": "6 Te (2 at 3.36 and 4 at 3.50 Å) [TlTe₆ octahedron, angles 80 to 100°]", "Tl2": "6 Te (2 at 3.38, 2 at 3.48 and 2 at 3.51 Å) [TlTe₆ octahedron, angles 80 to 102°]", "Y": "6 Te (2 at 3.10, 2 at 3.11 and 2 at 3.12 Å) [YTe₆ octahedron, angles 85 to 94°]", "Ac": "6 Te (2 at 3.28 and 4 at 3.30 Å) [AcTe₆ octahedron, angles 86 to 94°]", "Te1": "2 Y at 3.10 Å, 1 Ac at 3.28 Å and 3 Tl (1 at 3.36 and 2 at 3.48 Å)", "Te2": "2 Y at 3.11 and 3.12 Å, 1 Ac at 3.30 Å and 3 Tl (1 at 3.38, 1 at 3.50 and 1 at 3.51 Å)"}, "lowest_mixture_of_other_formulas": [{"formula": "TlYTe2", "space_group": "R-3m", "share_of_atoms": 0.633, "formation_energy_eV_per_atom": -1.244, "structure_is_from": "the Materials Project"}, {"formula": "TlAc5Te8", "space_group": "I-4", "share_of_atoms": 0.233, "formation_energy_eV_per_atom": -1.781, "structure_is_by_analogy": true}, {"formula": "Tl9YTe6", "space_group": "I4/m", "share_of_atoms": 0.133, "formation_energy_eV_per_atom": -0.573, "structure_is_by_analogy": true}], "energy_above_that_mixture_meV_per_atom": 18}, "notes_on_the_results": {"notes": ["Through its 6 Te, each Tl shares edges with 6 Tl, 4 Y and 2 Ac, and corners with 4 Y and 2 Ac. Through its 6 Te, Y shares edges with 6 Tl, 3 Y and 3 Ac, and corners with 6 Tl. Through its 6 Te, Ac shares edges with 6 Tl and 6 Y, and corners with 6 Tl.", "No moments survive from a start with parallel spins.", "The band gap is indirect, from the zone-boundary point k = (0, 0, 0.5) to the zone-boundary point k = (0.5, 0.5, −0.5). The least direct gap lies at a point near k = (0, 0.09, 0.5). Here k is in the reciprocal axes of the conventional cell."]}, "run_times": {"relaxation_and_ground_state": ["The learned potential PET-MAD, first guess at the structure, which DFT may not use (12 atoms): 21 s on 4 vCPUs (Intel Xeon).", "Our DFT code, r²SCAN+rVV10 single point, 2 runs (12 atoms): 28 s (18 k-points) and 81 s (3×3×3 k-mesh, spin-polarised) on 4 vCPUs (AMD EPYC).", "Our DFT code, r²SCAN+rVV10 relaxation, 2 runs (12 atoms): 49 s (100 k-points, 2 steps) and 86 s (3×3×3 k-mesh, 9 steps) on 16 vCPUs (Intel Xeon).", "Our DFT code, r²SCAN+rVV10 single point with band energies, 2 runs (12 atoms, 3×3×3 k-mesh): 26 s (bands at 81 k-points) and 26 s (bands at 50 k-points) on 16 vCPUs (Intel Xeon).", "Our DFT code, r²SCAN+rVV10 single point with band energies, 3 runs (12 atoms, 3×3×3 k-mesh, bands at 15 k-points): 34 to 40 s each on 4 vCPUs (AMD EPYC), summing to 1.9 min.", "Our DFT code, r²SCAN+rVV10+SOC single point with band energies, 2 runs (12 atoms, 18 k-points): 94 s (bands at 12 k-points) and 12 min (with a search for the band edges over many further k-points) on 16 vCPUs.", "Together these used 4.6 vCPU-hours."]}}